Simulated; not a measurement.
{"formula": "CuFeAsO6", "space_group": "C2/c", "property": "electric field gradients and quadrupole couplings", "method": {"name": "r²SCAN+U (U = 3 eV on Cu and 2.5 eV on Fe)", "program": "dft", "known_error": "In our tests on 74 crystals, none a known magnet or with a U, 83 quadrupole couplings lay typically 10% from the measured ones, but small ones can be far off, and in four salts with nearly degenerate d orbitals Fe's Mössbauer splittings were mostly 1.6 to 3 times too large."}, "notes": ["The gradients are for atoms at rest. Vzz is the tensor's principal value of largest size. A coupling is the size of eQVzz/h, for the isotope's tabulated quadrupole moment Q (Stone, IAEA, INDC(NDS)-0833, 2021). A site's number counts its element's sites in the structure's order.", "The gradients are those of the magnetic state, whose order, uneven filling of the orbitals or slight distortion can give a site a gradient or an asymmetry that the structure's symmetry forbids. Where it makes a site's atoms differ, the largest is given. An NQR line leaves out the hyperfine field of that order, which would split it.", "The remaining notes are on the crystal's structure and ground state.", "In our tests on ten oxides and oxychlorides of divalent Cu, the gap in r²SCAN with a U missed measured ones by 0.4 eV on average, and was from 1.0 too narrow to 0.4 too wide.", "r²SCAN+U can choose the wrong magnetic order, or give one to a crystal that really has none.", "Where Cu is beyond divalent, the gap and the moments can be false: r²SCAN with a U gave both to LaCuO₃, whose films are paramagnetic metals (Wang et al., arXiv:2504.07369, 2025).", "With a U, an order of the d orbitals can distort a crystal far more than it really does."], "caution": "The crystal's structure or ground state is in some doubt; see the notes after the results.", "structure": {"cell": {"a": 4.913, "b": 8.123, "c": 8.956, "beta": 96.36}, "sites": [["Cu", "4a", 0, 0, 0], ["Fe", "4e", 0, 0.3332, 0.25], ["As", "4e", 0, 0.668, 0.25], ["O", "8f", 0.1106, 0.4998, 0.1377], ["O", "8f", 0.1585, 0.1802, 0.6358], ["O", "8f", 0.1676, 0.1779, 0.1366]], "relaxed_in": "r²SCAN+U (U = 3 eV on Cu and 2.5 eV on Fe)", "starting_structure": "a calculated one from the Alexandria database"}, "values": {"sites": {"Cu": {"Vzz_1e21_V_per_m2": -21.2, "asymmetry": 0.05, "Vzz_axis": "at 90° to its shortest bond (to O)", "isotope": "63Cu", "quadrupole_coupling_size_MHz": 113, "highest_NQR_line_MHz": 56.5}, "Fe": {"Vzz_1e21_V_per_m2": 2.18, "asymmetry": 0.35}, "As": {"Vzz_1e21_V_per_m2": 1.62, "asymmetry": 0.48, "isotope": "75As", "quadrupole_coupling_size_MHz": 12.1, "highest_NQR_line_MHz": 6.3}, "O1": {"Vzz_1e21_V_per_m2": -10.6, "asymmetry": 0.55, "isotope": "17O", "quadrupole_coupling_size_MHz": 6.59, "highest_NQR_line_MHz": 1.88}, "O2": {"Vzz_1e21_V_per_m2": -12.7, "asymmetry": 0.2, "isotope": "17O", "quadrupole_coupling_size_MHz": 7.87, "highest_NQR_line_MHz": 2.34}, "O3": {"Vzz_1e21_V_per_m2": -11.8, "asymmetry": 0.21, "isotope": "17O", "quadrupole_coupling_size_MHz": 7.27, "highest_NQR_line_MHz": 2.16}}}, "ground_state": {"method": "r²SCAN+U", "program": "dft", "energy_above_hull_meV_per_atom": 140, "magnetic_order": "antiferromagnetic", "kind_of_order_is_decided_in_this_method": false}, "notes_on_the_results": {"notes": ["Among the atoms of Cu, Vzz lies along 2 different directions.", "By Löwdin's projections, Cu's d orbitals hold 9.20 electrons, and dxy + dx²−y² − (dxz + dyz)/2 − dz² is −0.70, with z along the axis of Vzz. These counts move charge from anions to cations, so they compare only between sites with like neighbours, and to about 0.03 electron. A positive imbalance makes Vzz more positive, but uneven p orbitals, which aren't counted, often outweigh it.", "The remaining notes are on the crystal's structure and ground state.", "The crystal's relaxation began in space group P-31c with 18 atoms in the primitive cell, and didn't keep that symmetry.", "The magnetic order is undecided, since the lowest states are too close to rank with confidence.", "Against the structure on which the magnetic orders were first compared, the lowest one's relaxation strains the crystal by up to 5.4% and shifts atoms by up to 0.11 Å.", "The electrons with a U may settle in several states, and this is the lowest that a search found in this cell."]}, "run_times": {"this_property": ["r²SCAN+U single point with electric field gradients (36 atoms, 128 k-points, spin-polarised): 72 s on 16 vCPUs (AMD EPYC).", "r²SCAN+U single point (36 atoms, 128 k-points, spin-polarised): 75 s on 16 vCPUs (AMD EPYC).", "Together these used 39 vCPU-minutes."]}}